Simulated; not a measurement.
{"material": "amorphous Hf₅₀La₅₀ oxide", "family": "amorphous high-κ oxides", "design": {"base": "Hf", "second": "La", "second_percent": 50, "third": null, "third_percent": 0, "fourth": null, "fourth_percent": 0, "nitrogen": 0}, "nominal_atomic_percent": {"Hf": 18.18, "La": 18.18, "O": 63.64}, "method": "One cell of this glass, which learned potentials quenched from the melt and DFT then relaxed. One cell's values scatter about the glass's. Springs kept the hot anions from pairing. So fast a quench leaves more disorder than a real glass has, and the composition may really crystallise or unmix. VASP then calculated the cells in r²SCAN+rVV10 at one k-point, without spin. A learned potential proposes how the ions follow a strain or a field, and directions in which it slides are pinned. That can leave one cell's modulus a fifth too high. The moduli are Voigt's averages, an upper bound. Neighbours are counted within 1.32 times the cation's usual distance to its three nearest anions, and their means are over the cations. The mean bond length averages each kind of bond's median. The formation energy is from the elements' crystals and molecules, with no correction. The electrons' responses are plain r²SCAN's. The spectrum is of independent electrons on a finer mesh, with the empty bands raised by HSE06's shift. Tauc's line is fitted where α is 30,000 to 200,000 per cm, and no gap is given where it ends well below the cells' lowest transitions. The index is at 633 nm, from ε∞ in a finite field, with that spectrum's dispersion.", "check_against_measurements": {"summary": "Against measurements on dense films and bulk glasses of oxides and oxynitrides, this method's mean error, and its root-mean-square error in a change, were: density 1% low and 5% (45 cases); Young's modulus 18% low and 21% (29 cases); index 1% high and 3% (34 cases); dielectric constant κ 3% low and 37% (76 cases); Tauc gap 13% low and 23% (31 cases, and 1 with no value). Over amorphous materials of all sorts, they were 1% high and 2% for 50 bond lengths, and 1% high and 13% for 53 coordination numbers. No formation energy or thermal conductivity was compared.", "properties": {"density": {"bar": "met", "least_change_taken_as_resolved": "12%"}, "Young's modulus": {"bar": "missed, with an error in a change of 21% (23% among films), against a bar of 11% and 64% for predicting no change", "least_change_taken_as_resolved": "26%"}, "refractive index": {"bar": "missed, with an error in a change of 4.1% among films, against a bar of 3.5% and 19% for predicting no change", "least_change_taken_as_resolved": "7%"}, "dielectric constant κ": {"bar": "missed, with an error in a change of 37% (45% among films), against a bar of 15% and 90% for predicting no change", "least_change_taken_as_resolved": "57%"}, "Tauc gap": {"bar": "missed, with an error in a change of 23%, against a bar of 9% and 39% for predicting no change", "least_change_taken_as_resolved": "26%"}, "mean bond length": {"bar": "missed, with an error in a change of 2.7% among films, against a bar of 2% and 22% for predicting no change", "least_change_taken_as_resolved": "4%"}, "mean coordination number": {"bar": "missed, with an error in a change of 13% (15% among films), against a bar of 10% and 69% for predicting no change", "least_change_taken_as_resolved": "17%"}}}, "known_limit": "In the comparison with measurements, five of nine films with much La or Zr had a calculated κ of 1.6 to 1.8 times the measured one, though two of LaLuO₃ had a third too little. So a rise in κ that comes from adding either may not be real.", "atoms_in_the_cell": {"Hf": 18, "La": 18, "O": 63}, "density_g_per_cm3": 7.449, "youngs_modulus_gpa": 110.608, "mean_coordination": 6.5, "mean_bond_length_angstrom": 2.298, "formation_energy_ev_per_atom": -3.764, "static_dielectric_constant": 20.73, "refractive_index": 2.031, "tauc_gap_ev": 5.508, "bulk_modulus_gpa": 104.085, "shear_modulus_gpa": 41.805, "electronic_dielectric_constant": 4.01, "hse06_gap_between_levels_at_gamma_ev": 5.32, "failures": [], "structure_from_the_learned_potential": {"cubic_cell_side_angstrom": 11.457, "positions_angstrom": {"Hf": [[7.236, 7.558, 3.04], [0.113, 9.019, 7.598], [7.851, 4.441, 2.78], [5.52, 3.536, 0.538], [6.468, 1.279, 2.48], [3.279, 4.381, 9.924], [6.605, 10.719, 4.609], [2.922, 9.157, 10.266], [0.362, 0.886, 6.161], [3.658, 7.033, 7.93], [8.513, 0.136, 8.128], [9.032, 5.662, 0.212], [9.005, 10.523, 1.537], [1.709, 4.005, 6.434], [8.837, 8.464, 9.383], [0.604, 0.412, 3.049], [2.352, 1.018, 8.862], [1.242, 7.293, 4.937]], "La": [[5.068, 1.789, 6.469], [9.073, 2.241, 0.341], [6.235, 8.703, 7.188], [0.689, 6.36, 9.594], [2.898, 10.101, 6.157], [2.409, 1.859, 0.648], [8.809, 2.197, 5.24], [5.624, 7.06, 11.027], [10.788, 3.042, 8.795], [4.796, 5.1, 5.119], [9.534, 5.917, 6.641], [11.249, 10.967, 10.393], [3.724, 9.52, 2.14], [11.444, 8.101, 1.588], [11.392, 4.23, 3.274], [7.065, 3.797, 8.781], [9.688, 9.738, 4.72], [5.844, 0.267, 10.478]], "O": [[9.551, 9.47, 11.261], [9.415, 1.036, 9.74], [2.165, 11.345, 1.908], [1.774, 0.423, 4.749], [7.967, 7.09, 10.598], [4.733, 9.343, 11.185], [1.328, 2.258, 7.543], [6.848, 1.309, 8.259], [10.866, 7.753, 5.79], [3.685, 0.411, 7.569], [0.141, 4.983, 7.52], [10.02, 1.236, 7.136], [2.04, 5.482, 5.052], [4.97, 1.501, 0.967], [1.785, 7.864, 6.962], [0.121, 10.209, 5.939], [8.157, 11.221, 3.322], [2.073, 8.666, 0.636], [0.804, 2.284, 2.304], [8.107, 7.582, 7.663], [10.546, 0.766, 4.511], [7.091, 4.843, 0.792], [6.773, 5.775, 3.95], [3.0, 5.059, 7.93], [8.012, 10.962, 6.199], [3.718, 9.063, 8.337], [0.288, 3.035, 5.333], [5.447, 10.965, 2.963], [1.082, 11.092, 7.939], [7.167, 8.73, 4.723], [9.736, 4.189, 1.534], [1.319, 4.262, 10.196], [9.959, 10.034, 8.439], [0.257, 6.639, 3.297], [10.421, 0.433, 1.069], [3.66, 2.437, 9.626], [5.118, 10.473, 5.871], [6.476, 1.383, 4.599], [7.412, 10.0, 9.078], [10.773, 6.593, 11.441], [10.993, 10.099, 2.777], [8.222, 2.369, 2.636], [8.586, 6.325, 2.15], [0.981, 8.914, 9.497], [3.103, 6.837, 10.017], [2.386, 8.656, 4.096], [2.807, 11.183, 10.395], [7.459, 0.229, 0.823], [9.197, 4.215, 10.235], [6.773, 2.454, 10.794], [5.305, 4.758, 10.249], [5.915, 3.368, 2.585], [8.93, 3.811, 7.355], [3.436, 3.244, 5.702], [3.537, 3.984, 0.524], [5.499, 7.068, 8.695], [6.014, 3.934, 6.677], [10.444, 7.476, 8.504], [9.234, 4.35, 4.356], [4.541, 7.176, 6.135], [5.645, 7.83, 1.966], [0.804, 1.565, 10.24], [8.806, 8.777, 2.522]]}}, "structure_relaxed_by_dft": {"cubic_cell_side_angstrom": 11.443, "positions_angstrom": {"Hf": [[7.217, 7.549, 3.047], [0.112, 9.012, 7.581], [7.835, 4.442, 2.775], [5.505, 3.53, 0.544], [6.457, 1.263, 2.467], [3.264, 4.4, 9.935], [6.598, 10.703, 4.604], [2.924, 9.142, 10.243], [0.359, 0.896, 6.139], [3.645, 7.005, 7.897], [8.511, 0.134, 8.123], [9.013, 5.662, 0.21], [9.0, 10.503, 1.537], [1.716, 3.998, 6.43], [8.829, 8.466, 9.375], [0.585, 0.418, 3.022], [2.361, 1.019, 8.852], [1.256, 7.29, 4.924]], "La": [[5.074, 1.759, 6.468], [9.062, 2.239, 0.343], [6.224, 8.678, 7.175], [0.676, 6.356, 9.593], [2.891, 10.102, 6.156], [2.4, 1.868, 0.633], [8.792, 2.201, 5.243], [5.625, 7.049, 11.012], [10.783, 3.033, 8.779], [4.791, 5.053, 5.086], [9.521, 5.91, 6.625], [11.252, 10.953, 10.39], [3.727, 9.51, 2.133], [0.005, 8.096, 1.594], [11.371, 4.231, 3.276], [7.053, 3.805, 8.772], [9.66, 9.731, 4.718], [5.807, 0.258, 10.443]], "O": [[9.546, 9.456, 11.242], [9.411, 1.039, 9.729], [2.147, 11.329, 1.894], [1.77, 0.424, 4.741], [7.95, 7.091, 10.59], [4.74, 9.355, 11.153], [1.354, 2.246, 7.524], [6.853, 1.329, 8.241], [10.857, 7.754, 5.769], [3.776, 0.376, 7.666], [0.151, 4.983, 7.517], [10.015, 1.231, 7.132], [2.031, 5.463, 5.04], [4.945, 1.504, 0.962], [1.786, 7.847, 6.951], [0.11, 10.207, 5.925], [8.133, 11.21, 3.301], [2.084, 8.63, 0.625], [0.799, 2.296, 2.299], [8.105, 7.565, 7.653], [10.527, 0.776, 4.486], [7.072, 4.845, 0.787], [6.762, 5.775, 3.957], [2.986, 5.026, 7.925], [8.01, 10.966, 6.188], [3.72, 9.032, 8.32], [0.277, 3.028, 5.337], [5.436, 10.943, 2.959], [1.127, 11.073, 7.892], [7.182, 8.718, 4.733], [9.706, 4.192, 1.542], [1.308, 4.256, 10.214], [9.954, 10.031, 8.428], [0.273, 6.623, 3.29], [10.429, 0.435, 1.08], [3.642, 2.436, 9.664], [5.104, 10.46, 5.855], [6.472, 1.373, 4.591], [7.397, 9.992, 9.07], [10.751, 6.602, 11.432], [10.954, 10.088, 2.76], [8.202, 2.364, 2.624], [8.558, 6.321, 2.143], [0.986, 8.915, 9.477], [3.096, 6.806, 9.992], [2.386, 8.664, 4.084], [2.754, 11.155, 10.396], [7.445, 0.213, 0.81], [9.19, 4.23, 10.216], [6.772, 2.455, 10.796], [5.29, 4.752, 10.244], [5.907, 3.372, 2.59], [8.92, 3.808, 7.344], [3.435, 3.216, 5.702], [3.527, 4.008, 0.555], [5.49, 7.039, 8.671], [6.008, 3.919, 6.664], [10.431, 7.478, 8.499], [9.208, 4.358, 4.361], [4.531, 7.145, 6.111], [5.627, 7.818, 1.964], [0.802, 1.57, 10.208], [8.788, 8.76, 2.518]]}}, "run_times": ["melt and quench on the learned potential PET-MAD-S 1.6, 6 runs (99 atoms): 11,687 to 22,250 s each on 4 vCPUs (AMD EPYC).", "r²SCAN+rVV10 relaxation in VASP, 6 runs (99 atoms): 528 to 6,086 s each on 16 vCPUs (AMD EPYC, Intel Xeon).", "r²SCAN response to a field in VASP, 4 runs (99 atoms): 1,940 to 4,527 s each on 16 vCPUs (AMD EPYC, Intel Xeon).", "r²SCAN+rVV10 force constants in VASP, 4 runs (99 atoms): 1,030 to 1,768 s each on 16 vCPUs (AMD EPYC, Intel Xeon).", "r²SCAN+rVV10 elastic constants in VASP, 6 runs (99 atoms): 1,671 to 4,473 s each on 16 vCPUs (AMD EPYC, Intel Xeon).", "HSE06 levels in VASP, 4 runs (99 atoms): 299 to 805 s each on 16 vCPUs (AMD EPYC, Intel Xeon).", "r²SCAN optical spectrum in VASP, 4 runs (99 atoms): 818 to 1,587 s each on 16 vCPUs (AMD EPYC, Intel Xeon)."]}